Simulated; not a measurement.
{"formula": "Sr3MgBr8", "space_group": "C222", "property": "electric field gradients and quadrupole couplings", "method": {"name": "r²SCAN+rVV10", "program": "dft", "known_error": "In our tests on 74 crystals, 83 quadrupole couplings of various elements lay typically 10% from the measured ones, and within 25% four times in five, though small ones can be far off."}, "notes": ["The gradients are for atoms at rest. Vzz is the tensor's principal value of largest size. A coupling is the size of eQVzz/h, for the isotope's tabulated quadrupole moment Q (Stone, IAEA, INDC(NDS)-0833, 2021). A site's number counts its element's sites in the structure's order.", "The remaining notes are on the crystal's structure and ground state.", "The gap of a halide in r²SCAN+rVV10 is typically 25 to 35% too narrow, by our tests."], "caution": "Some of these results are doubtful; see the notes after them.", "structure": {"cell": {"a": 8.418, "b": 12.415, "c": 8.513}, "sites": [["Sr", "2a", 0, 0, 0], ["Sr", "4k", 0.25, 0.25, 0.7437], ["Mg", "2d", 0, 0, 0.5], ["Br", "4g", 0, 0.2442, 0], ["Br", "4h", 0, 0.2151, 0.5], ["Br", "8l", 0.2309, 0.0051, 0.725]], "relaxed_in": "r²SCAN+rVV10", "starting_structure": "a calculated one from the Alexandria database"}, "values": {"sites": {"Sr1": {"Vzz_1e21_V_per_m2": 2.67, "asymmetry": 0.76, "isotope": "87Sr", "quadrupole_coupling_size_MHz": 19.7, "highest_NQR_line_MHz": 3.13}, "Sr2": {"Vzz_1e21_V_per_m2": -2.04, "asymmetry": 0.91, "isotope": "87Sr", "quadrupole_coupling_size_MHz": 15.0, "highest_NQR_line_MHz": 2.33}, "Mg": {"Vzz_1e21_V_per_m2": -0.32, "asymmetry": 0.06, "isotope": "25Mg", "quadrupole_coupling_size_MHz": 1.55, "highest_NQR_line_MHz": 0.466}, "Br1": {"Vzz_1e21_V_per_m2": -9.57, "asymmetry": 0.66, "Vzz_axis": "at 89° to its shortest bond (to Sr)", "isotope": "79Br", "quadrupole_coupling_size_MHz": 71.5, "highest_NQR_line_MHz": 38.2}, "Br2": {"Vzz_1e21_V_per_m2": -11.6, "asymmetry": 0.35, "Vzz_axis": "at 90° to its shortest bond (to Mg)", "isotope": "79Br", "quadrupole_coupling_size_MHz": 86.9, "highest_NQR_line_MHz": 44.3}, "Br3": {"Vzz_1e21_V_per_m2": 6.65, "asymmetry": 0.09, "Vzz_axis": "at 13° to its shortest bond (to Mg)", "isotope": "79Br", "quadrupole_coupling_size_MHz": 49.7, "highest_NQR_line_MHz": 24.9}}}, "ground_state": {"method": "r²SCAN+rVV10", "program": "dft", "energy_above_hull_meV_per_atom": 84, "magnetic_order": "none"}, "notes_on_the_results": {"notes": ["By Löwdin's projections, Br1's p orbital along the axis of Vzz holds 1.87 electrons, and the two across it 1.79 each on average; Br2's p orbital along the axis of Vzz holds 1.90 electrons, and the two across it 1.82 each on average; Br3's p orbital along the axis of Vzz holds 1.84 electrons, and the two across it 1.85 each on average. These counts move charge from anions to cations, so they compare only between sites with like neighbours, and to about 0.03 electron. In our tests an imbalance of under 0.2 electron followed the gradient poorly.", "Where the asymmetry is near 1, Vzz's sign and axis say little."]}, "run_times": {"this_property": ["r²SCAN+rVV10 single point with electric field gradients (12 atoms, 90 k-points): 44 s on 4 vCPUs (Intel Xeon).", "r²SCAN+rVV10 single point (12 atoms, 90 k-points): 55 s on 4 vCPUs (Intel Xeon).", "Together these used 6.6 vCPU-minutes."]}}